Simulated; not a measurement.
{"material": "amorphous Hf₆₂Si₃₈ oxide", "nominal_atomic_percent": {"Hf": 20.67, "O": 66.67, "Si": 12.67}, "how_its_cells_were_made": "The learned potential PET-MAD-S 1.6 cooled 6 melts of about 102 atoms (starting temperature 4100 to 4500 K) at 90 to 99 K/ps, with its pressure corrected to DFT's, to 45% of their starting temperature, and then to 300 K in a few ps. VASP, in r²SCAN+rVV10 without spin, then relaxed each glass's atoms and volume at 0 K. Springs kept the hot anions from pairing. So fast a quench leaves more disorder than a real glass has, and the composition may really crystallise or unmix.", "cell": "Number 4 of 6. One cell's values scatter about the glass's.", "atoms_in_the_cell": {"Hf": 21, "O": 68, "Si": 13}, "structure": {"method": "A learned potential's quench, last relaxed in r²SCAN+rVV10 by our DFT code.", "cubic_cell_side_angstrom": 10.904, "positions_angstrom": {"Hf": [[3.39, 3.28, 8.78], [1.46, 5.87, 3.79], [4.3, 6.59, 2.56], [6.46, 4.29, 4.08], [0.39, 3.61, 7.03], [3.58, 8.03, 10.08], [1.85, 10.84, 9.46], [1.11, 8.39, 0.93], [8.99, 10.6, 10.83], [7.03, 7.54, 4.04], [4.52, 6.68, 6.95], [8.5, 1.6, 2.66], [3.85, 1.23, 4.19], [7.0, 8.72, 8.87], [10.9, 5.31, 0.96], [6.8, 1.43, 8.82], [10.84, 2.28, 10.42], [6.17, 9.67, 1.02], [1.99, 8.97, 6.92], [8.37, 5.53, 7.07], [1.06, 6.46, 8.35]], "O": [[0.71, 6.8, 2.11], [0.78, 6.49, 10.43], [2.87, 5.01, 2.14], [3.28, 10.41, 7.99], [8.71, 0.33, 4.1], [4.26, 4.62, 7.08], [2.47, 4.81, 5.12], [8.33, 5.75, 9.0], [0.14, 2.92, 5.21], [0.47, 4.29, 2.99], [0.1, 8.03, 7.0], [2.57, 2.76, 6.76], [0.48, 10.46, 7.92], [3.69, 10.25, 3.43], [5.68, 8.05, 2.37], [7.5, 3.44, 2.29], [7.19, 1.64, 6.91], [1.79, 9.6, 5.1], [2.51, 9.67, 0.01], [7.7, 8.41, 0.1], [7.74, 2.7, 4.53], [8.29, 8.09, 2.63], [2.43, 6.99, 6.8], [10.04, 8.86, 0.76], [0.03, 6.56, 4.83], [5.82, 2.63, 0.53], [9.11, 3.59, 6.75], [7.72, 10.74, 1.67], [3.24, 7.37, 0.97], [2.07, 2.03, 3.76], [10.43, 1.96, 2.76], [7.66, 3.16, 9.24], [0.19, 0.21, 10.58], [9.09, 0.71, 8.95], [4.56, 3.22, 4.83], [1.36, 9.41, 2.52], [5.49, 4.86, 2.2], [4.53, 0.48, 5.89], [3.59, 4.26, 10.53], [4.95, 2.08, 8.74], [10.46, 5.49, 7.38], [9.04, 10.52, 6.58], [6.02, 10.2, 7.84], [9.18, 6.28, 0.95], [6.87, 4.32, 6.22], [4.22, 8.74, 6.48], [10.85, 2.5, 8.52], [5.36, 1.56, 2.9], [7.24, 9.24, 5.03], [7.76, 5.69, 4.0], [9.04, 9.17, 8.84], [8.66, 7.17, 6.02], [7.05, 4.94, 0.11], [9.14, 1.59, 0.58], [9.9, 8.99, 4.73], [9.68, 4.08, 10.63], [1.84, 8.36, 8.96], [4.0, 6.62, 8.83], [7.04, 10.67, 10.11], [2.19, 1.86, 9.66], [2.86, 7.58, 3.68], [1.21, 3.61, 0.56], [6.42, 7.23, 7.61], [1.76, 4.63, 8.33], [3.38, 2.38, 1.43], [5.26, 6.32, 4.5], [4.81, 0.17, 0.75], [5.41, 8.7, 10.18]], "Si": [[4.82, 1.64, 1.36], [4.63, 10.25, 7.0], [8.21, 4.47, 9.97], [3.47, 3.82, 5.89], [6.44, 3.97, 1.2], [8.81, 7.81, 1.16], [10.16, 7.69, 5.65], [2.46, 9.24, 3.68], [0.6, 2.73, 3.69], [8.67, 10.02, 5.08], [2.81, 3.84, 0.97], [7.78, 2.88, 6.14], [9.73, 10.44, 8.0]]}}, "density": {"method": "The volume that VASP's r²SCAN+rVV10 gave after the learned potential's quench.", "known_error": "It was 4% from the measured density (root mean square) in 45 oxide glasses and dense films.", "g_per_cm3": 6.66}, "thermal_conductivity": {"method": "Calculated by the harmonic theory of Allen and Feldman, in r²SCAN+rVV10 without spin, by our plane-wave PAW DFT code. That relaxed the cell's atoms again at its volume, to 0.003 eV/Å, and found its force constants by perturbation theory, at 500 eV and Γ. They were interpolated to 4×4×4 wavevectors, with the long-ranged forces of the Born charges. A mode's diffusivity sums its couplings to the others by the heat flux, and we gave that sum's delta function a Gaussian's standard deviation of 1.2 meV, which is four spacings of the lower half of the modes. The modes have Bose–Einstein statistics, and the structure is frozen at every temperature. Anharmonicity, the long free paths of sound waves, any electrons' heat and a film's interfaces are left out.", "known_error": "It usually reads low, and it failed its check on films. For about 55 bulk oxide glasses at room temperature, it gave a median 0.8 of the measured value, and 0.65 to 1.1 for eight in ten. About a quarter of those were measured as diffusivities, which we multiplied by our own heat capacities. For 19 oxide and nitride films the median was 0.8 too, but that range was 0.5 to 1.6, and it predicted the changes between one laboratory's films no better than assuming none. In–Zn and In–Ga–Zn oxides read 0.45 to 0.75, and no oxide of Hf or Zr could be checked. Other temperatures are nearly unchecked, and the cold values can be much lower still, as Si₃N₄'s was at 100 K.", "cautions": ["Some of these results are doubtful; see the notes after them."], "at_300_k_w_per_m_k": 0.649, "along_x_y_and_z_at_300_k_w_per_m_k": [0.667, 0.628, 0.652], "by_temperature_w_per_m_k": {"100 K": 0.348, "150 K": 0.461, "200 K": 0.543, "250 K": 0.604, "300 K": 0.649, "400 K": 0.71, "500 K": 0.746, "600 K": 0.769}, "notes_on_the_results": {"cautions": ["In this cell, some interpolated modes away from Γ are imaginary, and are left out."]}}, "dielectric_response": {"method": "Perturbation theory in r²SCAN+rVV10 by our DFT code, on a shifted 2×2×2 mesh, with the ions' part from the harmonic modes at Γ. One soft mode can dominate that part in a cell.", "known_error": "These weren't themselves checked against measurements. In 356 oxide cells both constants were a median 2% above those of a method in VASP, whose static constant erred by about 25% against measured oxides. That one was 1.6 to 1.8 times too high for five of nine films with much La or Zr, and only 0.4 to 0.6 of the four highest measured constants, those of Nb₂O₅, SrTa₂O₆, LaLuO₃ and a bismuth borate.", "electronic_dielectric_constant": 3.49, "static_dielectric_constant": 12.8, "mean_born_charges_e": {"Hf": 4.73, "O": -2.14, "Si": 3.56}}, "run_times": ["r²SCAN+rVV10 relaxation, perturbation theory with a field and Allen–Feldman sums in our DFT code (102 atoms): 723 s on 16 vCPUs (AMD EPYC)."]}